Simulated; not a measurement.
{"formula": "BaAl4Se7", "space_group": "Pc", "property": "second-order optical susceptibility", "method": {"name": "r²SCAN perturbation theory to third order, for the electrons at low frequency with the ions held, on the structure from r²SCAN+rVV10", "program": "The DFT code, with our own scripts for the figures over directions", "known_error": "In our tests on 17 crystals with gaps over 1.5 eV in r²SCAN, a main entry was typically 15% from the one measured with infrared light and at worst 3 times it, in NaNO₂, and small entries were far rougher."}, "notes": ["The response has local fields but no excitons, and keeps r²SCAN's own gap, which is about 2.9 eV on its k-mesh, though a mesh can miss the band edges.", "d is half of χ⁽²⁾, in Voigt's notation with x along a, y along b and z normal to both. Symmetry, and Kleinman's at low frequency, gives the entries that aren't listed, and all change sign in the inverted crystal.", "A powder's d is Kurtz and Perry's root mean square over orientations, which ignores phase matching. The largest d is a size, without its sign.", "The remaining notes are on the crystal's structure and ground state.", "The gap in r²SCAN+rVV10 is typically 20 to 30% too narrow, by our tests."], "structure": {"cell": {"a": 7.652, "b": 6.523, "c": 14.704, "beta": 121.17}, "sites": [["Ba", "2a", 0, 0.1444, 0], ["Al", "2a", 0.0739, 0.3452, 0.3184], ["Al", "2a", 0.3296, 0.1345, 0.8209], ["Al", "2a", 0.559, 0.338, 0.3051], ["Al", "2a", 0.5652, 0.4882, 0.0445], ["Se", "2a", 0.0025, -0.0003, 0.2673], ["Se", "2a", 0.2393, 0.394, 0.5025], ["Se", "2a", 0.2402, 0.4791, 0.739], ["Se", "2a", 0.4703, 0.0125, 0.2253], ["Se", "2a", 0.5596, 0.1358, 0.0061], ["Se", "2a", 0.7481, 0.4745, 0.7401], ["Se", "2a", 0.7788, 0.3522, 0.4913]], "relaxed_in": "r²SCAN+rVV10", "starting_structure": "a measured one from the Crystallography Open Database"}, "values": {"powder_d_pm_per_V": 7.03, "largest_d_with_pump_and_harmonic_polarised_alike_pm_per_V": 11.9, "light_polarised_for_that_d": "at θ = 8° from z and φ = 0° from x", "d_pm_per_V": {"d33": 11.1, "d32": -6.23, "d31": -5.94, "d11": -5.22, "d13": 3.64, "d12": 0.83}, "refractive_indices_for_light_polarised": {"along b": 2.291, "at θ = 1° from z and φ = 180° from x": 2.298, "along a": 2.335}, "miller_ratio_pm_per_V": 0.087}, "ground_state": {"method": "r²SCAN+rVV10", "program": "dft", "energy_above_hull_meV_per_atom": 14, "magnetic_order": "none"}, "notes_on_the_results": {"notes": ["Miller's ratio is the powder's d over the cube of the mean linear susceptibility. The run bounds its own numerical error at 0.01 pm/V in an entry of d."]}, "run_times": {"this_property": ["r²SCAN DFPT Raman tensors and χ⁽²⁾ with their ground state (24 atoms, 24 k-points, further k-points of its own for the field's response): 13 min on 16 vCPUs (AMD EPYC)."]}}